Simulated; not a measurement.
{"formula": "Rb2RhBr2Cl4", "space_group": "I4/mmm", "property": "magnetic ground state among collinear orders", "method": {"name": "r²SCAN+rVV10", "program": "dft", "known_error": "On oxides and halides that come out as metals without a U in our tests, it told rightly whether a magnet has a net moment or is an antiferromagnet in 25 of 44, and gave moments to 32 of 38 that have no magnetic order. Its competing phases and elements may have used any of our builds. Put on one zero, their energies agreed within 0.13 meV per atom in nine of ten, but about one magnetic run in fifty ended in another state."}, "notes": ["The moments are spins alone, and a site's is that within a sphere whose radius is about 0.4 of its atom's shortest bond. That holds only a third to three quarters of a 4d or 5d ion's spin.", "Without a U, r²SCAN+rVV10 can turn an insulating oxide or halide with moments into a metal.", "r²SCAN+rVV10 can give a metal moments that are too large, or that the real one lacks, and can choose the wrong order."], "caution": "Some of these results are doubtful; see the notes after them.", "structure": {"cell": {"a": 7.213, "c": 9.387}, "sites": [["Rb", "4d", 0, 0.5, 0.25], ["Rh", "2a", 0, 0, 0], ["Br", "4e", 0, 0, 0.2613], ["Cl", "8h", 0.2293, 0.2293, 0]], "relaxed_in": "r²SCAN+rVV10", "starting_structure": "a calculated one from the Alexandria database"}, "values": {"magnetic_order": "ferromagnetic", "kind_of_order_is_decided_in_this_method": true, "net_moment_μB_per_formula_unit": 1.0, "magnetisation_T": 0.048, "site_moments_μB": {"Rh": 0.51, "Br": 0.09}, "spin_polarisation_at_fermi_level_percent": -100, "whole_band_gap_of_the_insulating_spin_eV": 1.68, "list_of_orders": [{"order": "parallel spins", "energy_meV_per_magnetic_atom": 0}, {"order": "spins opposed in 1/4 of the Rh–Rh pairs at 6.93 Å and half at 7.21 Å", "energy_meV_per_magnetic_atom": 6.6}, {"order": "spins opposed in half of the Rh–Rh pairs at 6.93 Å and half at 7.21 Å", "energy_meV_per_magnetic_atom": 11.6}, {"order": "spins opposed in half of the Rh–Rh pairs at 6.93 Å and all at 7.21 Å", "energy_meV_per_magnetic_atom": 24}, {"order": "spins opposed in all of the Rh–Rh pairs at 6.93 Å and none at 7.21 Å (0.4 μB on Rh)", "energy_meV_per_magnetic_atom": 57}]}, "ground_state": {"method": "r²SCAN+rVV10", "program": "dft", "energy_above_hull_meV_per_atom": 23}, "notes_on_the_results": {"notes": ["By their coarse meshes of k-points, the list's energies can be several meV off.", "The polarisation is averaged over about 0.1 eV, and is negative since it favours the minority spin.", "This is the lowest state found from eight collinear starts. The list's distances and energies, per Rh, are from rougher runs with fewer k-points, on the structure relaxed from parallel spins. With the full k-points, and relaxed only where that promised a gain, the best other state of short period (spins opposed in half of the pairs at 6.93 Å and half at 7.21 Å) lies 13.1 meV per Rh higher. An order that turns over less often, as with two layers up and two down, or unevenly, as with one spin in four, lies closer to parallel spins, at +5.9 meV per Rh with the full k-points, but isn't counted as the best other state. The list leaves out the state without moments, which lies at +50.", "The Rh ions lie on a symmetry axis and, by a rough count from the net moment, may have their d level partly filled. Uniform strains that split it led to no clearly lower state, but no run started from a Jahn–Teller distortion that alternates from ion to ion. So r²SCAN+rVV10 could have missed a gap that needs such a distortion, or an order of the orbitals or charges.", "It is a half-metal, with its gap in the majority spin.", "The ground state leaves out spin–orbit coupling, which is strong on Rh, and can change or remove the moments, and with them the order and any gap."]}}